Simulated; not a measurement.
{"series": "HBr splitting across Hf–O in amorphous films", "what_changes": "the film", "about": "These values are gathered from the members' own records, and the series may have further members that aren't given here. A pair of members is compared in the methods that have both. The methods disagree on it if two put it in opposite orders, each by more than any stated margin, and it's otherwise too close to tell if one is within that margin. Signs are counted likewise. A percentage is null where the mean size is within the margin. Agreement between methods doesn't show that they're right.", "quantities": [{"quantity": "the lowest energy of reaction, in eV", "methods_and_checks": ["Plane-wave PAW DFT in VASP 6.6.1, at Γ, in periodic amorphous cells with no surface, which a learned potential quenched or annealed and DFT relaxed. The learned potential PET-MAD searched the bonds, and r²SCAN+rVV10 repeated a few. The other methods are single points at its structures. A molecule H–Y splits across a bond M–X, to give M–Y and X–H. It reacts, with no second one to help it, and energies have no zero-point term. A top is a path's highest saddle, and its barrier counts from the lowest minimum found before it, inside the film. A lowest value is among the few bonds that DFT repeated, and a typical one is a mean over about three near the potential's median. Energies over the free gas include the strain of making room in a cell of fixed volume, which a surface would spare, and which can outweigh the bonds' own energies in a dense film or for a large molecule. At a metal, Y usually ends among several cations, of which M is only one and needn't be the nearest, so a film's different bonds can give much the same products. In a silicate X may have no second Si, so that the reaction there cuts no bridge between two Si. These reactions missed our thin check against measurements: the lowest energies of reaction were about 1.1 eV (530%) too low, the measured ones lay between our lowest and typical ones, and one of three orders was wrong. In small molecules all four functionals put such tops about 0.2 eV (15%) under CCSD(T)'s, so their agreement doesn't bound the error. A typical value is also unsure by about 0.2 eV (11 to 27%), from the choice of bonds. In films with a metal, a harder search moved values by up to 0.4 eV (about half their size), and a large molecule's typical ones by far more."], "members": [{"member": "amorphous HfAl₂O₅", "note": "A rearrangement of the film's own is taken out of it.", "r²SCAN+rVV10": 0.01, "r²SCAN": 0.49, "rev-vdW-DF2": 0.18, "PBE0-D3(BJ)": -0.13}, {"member": "amorphous HfO₂", "r²SCAN+rVV10": -0.26, "r²SCAN": 0.22, "rev-vdW-DF2": 0.1, "PBE0-D3(BJ)": -0.51}, {"member": "amorphous HfSiO₄", "note": "M and X stay bonded.", "r²SCAN+rVV10": -1.38, "r²SCAN": -0.98, "rev-vdW-DF2": -1.06, "PBE0-D3(BJ)": -1.45}, {"member": "amorphous Hf₂Si₂O₅N₂", "note": "M and X stay bonded.", "r²SCAN+rVV10": -1.28, "r²SCAN": -0.84, "rev-vdW-DF2": -1.11, "PBE0-D3(BJ)": -1.32}], "agreement": {"margin": 0.1, "all methods": {"on_each_member's_sign": {"agree": 2, "disagree": 2}, "on_each_pair's_order": {"agree": 4, "disagree": 0, "too_close_to_tell": 2}}, "r²SCAN against r²SCAN+rVV10": {"on_each_member's_sign": {"agree": 2, "disagree": 1, "too_close_to_tell": 1}, "on_each_pair's_order": {"agree": 5, "disagree": 0, "too_close_to_tell": 1}, "mean_difference": 0.45, "mean_absolute_difference_as_percent_of_the_mean_size": 61.4, "mean_absolute_difference_in_changes_between_members_as_percent_of_their_mean_size": 5.4}, "rev-vdW-DF2 against r²SCAN+rVV10": {"on_each_member's_sign": {"agree": 2, "disagree": 0, "too_close_to_tell": 2}, "on_each_pair's_order": {"agree": 4, "disagree": 0, "too_close_to_tell": 2}, "mean_difference": 0.255, "mean_absolute_difference_as_percent_of_the_mean_size": 34.8, "mean_absolute_difference_in_changes_between_members_as_percent_of_their_mean_size": 13.9}, "PBE0-D3(BJ) against r²SCAN+rVV10": {"on_each_member's_sign": {"agree": 3, "disagree": 0, "too_close_to_tell": 1}, "on_each_pair's_order": {"agree": 5, "disagree": 0, "too_close_to_tell": 1}, "mean_difference": -0.125, "mean_absolute_difference_as_percent_of_the_mean_size": 17.1, "mean_absolute_difference_in_changes_between_members_as_percent_of_their_mean_size": 13.5}}}, {"quantity": "a typical energy of reaction, in eV", "methods_and_checks": ["Plane-wave PAW DFT in VASP 6.6.1, at Γ, in periodic amorphous cells with no surface, which a learned potential quenched or annealed and DFT relaxed. The learned potential PET-MAD searched the bonds, and r²SCAN+rVV10 repeated a few. The other methods are single points at its structures. A molecule H–Y splits across a bond M–X, to give M–Y and X–H. It reacts, with no second one to help it, and energies have no zero-point term. A top is a path's highest saddle, and its barrier counts from the lowest minimum found before it, inside the film. A lowest value is among the few bonds that DFT repeated, and a typical one is a mean over about three near the potential's median. Energies over the free gas include the strain of making room in a cell of fixed volume, which a surface would spare, and which can outweigh the bonds' own energies in a dense film or for a large molecule. At a metal, Y usually ends among several cations, of which M is only one and needn't be the nearest, so a film's different bonds can give much the same products. In a silicate X may have no second Si, so that the reaction there cuts no bridge between two Si. These reactions missed our thin check against measurements: the lowest energies of reaction were about 1.1 eV (530%) too low, the measured ones lay between our lowest and typical ones, and one of three orders was wrong. In small molecules all four functionals put such tops about 0.2 eV (15%) under CCSD(T)'s, so their agreement doesn't bound the error. A typical value is also unsure by about 0.2 eV (11 to 27%), from the choice of bonds. In films with a metal, a harder search moved values by up to 0.4 eV (about half their size), and a large molecule's typical ones by far more."], "members": [{"member": "amorphous HfAl₂O₅", "note": "It's over 3 bonds. The potential found a path of this reaction's own at only 12 of 24 random bonds. A rearrangement of the film's own is taken out of it. M and X stay bonded at 2 of them. A doubt at one of them: With the gas taken from the path's start, the film relaxes to a form 1.53 eV over its first, so energies over the bare film may be too high by as much.", "r²SCAN+rVV10": 2.84, "r²SCAN": 3.29, "rev-vdW-DF2": 2.99, "PBE0-D3(BJ)": 2.52}, {"member": "amorphous HfO₂", "note": "It's over 3 bonds. The potential found a path of this reaction's own at only 14 of 24 random bonds. A doubt at one of them: With the gas taken from the path's start, the film relaxes to a form 0.27 eV over its first, so energies over the bare film may be too high by as much. A doubt at one of them: With the gas taken from the path's start, the film relaxes to a form 0.28 eV over its first, so energies over the bare film may be too high by as much.", "r²SCAN+rVV10": 2.17, "r²SCAN": 2.67, "rev-vdW-DF2": 2.34, "PBE0-D3(BJ)": 1.93}, {"member": "amorphous HfSiO₄", "note": "It's over 3 bonds. The potential found a path of this reaction's own at only 13 of 24 random bonds. M and X stay bonded at 2 of them.", "r²SCAN+rVV10": 0.84, "r²SCAN": 1.26, "rev-vdW-DF2": 0.96, "PBE0-D3(BJ)": 0.77}, {"member": "amorphous Hf₂Si₂O₅N₂", "note": "It's over 3 bonds. The potential found a path of this reaction's own at only 7 of 24 random bonds. M and X stay bonded at 3 of them.", "r²SCAN+rVV10": 1.56, "r²SCAN": 2.01, "rev-vdW-DF2": 1.63, "PBE0-D3(BJ)": 1.31}], "agreement": {"margin": 0.1, "all methods": {"on_each_member's_sign": {"agree": 4, "disagree": 0}, "on_each_pair's_order": {"agree": 6, "disagree": 0}}, "r²SCAN against r²SCAN+rVV10": {"on_each_member's_sign": {"agree": 4, "disagree": 0}, "on_each_pair's_order": {"agree": 6, "disagree": 0}, "mean_difference": 0.455, "mean_absolute_difference_as_percent_of_the_mean_size": 24.6, "mean_absolute_difference_in_changes_between_members_as_percent_of_their_mean_size": 3.6}, "rev-vdW-DF2 against r²SCAN+rVV10": {"on_each_member's_sign": {"agree": 4, "disagree": 0}, "on_each_pair's_order": {"agree": 6, "disagree": 0}, "mean_difference": 0.128, "mean_absolute_difference_as_percent_of_the_mean_size": 6.9, "mean_absolute_difference_in_changes_between_members_as_percent_of_their_mean_size": 5.0}, "PBE0-D3(BJ) against r²SCAN+rVV10": {"on_each_member's_sign": {"agree": 4, "disagree": 0}, "on_each_pair's_order": {"agree": 6, "disagree": 0}, "mean_difference": -0.22, "mean_absolute_difference_as_percent_of_the_mean_size": 11.9, "mean_absolute_difference_in_changes_between_members_as_percent_of_their_mean_size": 11.5}}}]}